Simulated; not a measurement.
{"formula": "BaCa2Se3", "space_group": "P-3m1", "property": "dielectric response", "method": {"name": "r²SCAN perturbation theory for the field, and r²SCAN+rVV10 finite displacements for the vibrations, at 0 K", "program": "dft", "known_error": "In our tests against measurements, in r²SCAN, electronic permittivities of main-group and closed-shell compounds were typically 4% too high (65 crystals), and static ones under 20 were 4% off (85, mostly measured at room temperature)."}, "notes": ["The indices and the reflectance, at normal incidence, hold well below the gap and above the vibrations, and the polarisability is by Clausius and Mossotti's relation. A single permittivity is a mean over directions, and the single index and the reflectance follow from the mean electronic permittivity. The principal indices are listed lowest first, and the birefringence is their spread.", "Tensors have x along a and y in the plane of a and b, and a Born tensor is that of the atom at its site's listed position, with a row for each direction of the field. An element's sites are numbered in the structure's order.", "The listed frequencies are harmonic, at Γ and transverse, with each degenerate set given once. Stability away from Γ wasn't calculated.", "The remaining notes are on the crystal's structure and ground state.", "The gap in r²SCAN+rVV10 is typically 20 to 30% too narrow, by our tests."], "structure": {"cell": {"a": 4.334, "c": 10.692}, "sites": [["Ba", "1a", 0, 0, 0], ["Ca", "2d", "1/3", "2/3", 0.3449], ["Se", "1b", 0, 0, 0.5], ["Se", "2d", "1/3", "2/3", 0.8091]], "relaxed_in": "r²SCAN+rVV10", "starting_structure": "a calculated one from the Open Quantum Materials Database"}, "values": {"static_permittivity": 11.5, "electronic_permittivity": 5.1, "ionic_permittivity": 6.39, "refractive_index": 2.26, "principal_refractive_indices": [2.251, 2.251, 2.271], "birefringence": 0.019, "reflectance_below_the_gap": 0.149, "electronic_polarisability_Å3_per_formula_unit": 24.0, "static_permittivity_tensor": [[11.4, 0, 0], [0, 11.4, 0], [0, 0, 11.6]], "electronic_permittivity_tensor": [[5.07, 0, 0], [0, 5.07, 0], [0, 0, 5.16]], "born_charges_e": [{"site": "Ba", "mean": 2.58, "tensor": [[2.48, 0, 0], [0, 2.48, 0], [0, 0, 2.8]]}, {"site": "Ca", "mean": 2.35, "tensor": [[2.39, 0, 0], [0, 2.39, 0], [0, 0, 2.27]]}, {"site": "Se1", "mean": -2.38, "tensor": [[-2.41, 0, 0], [0, -2.41, 0], [0, 0, -2.31]]}, {"site": "Se2", "mean": -2.45, "tensor": [[-2.42, 0, 0], [0, -2.42, 0], [0, 0, -2.52]]}], "infrared_active_frequencies_cm-1": [77, 112, 122, 152, 168, 210], "permittivity_that_each_adds": [0.34, 0.54, 0.6, 1.27, 3.3, 0.34], "other_optical_frequencies_cm-1": [94, 133, 161, 248], "highest_polar_longitudinal_frequency_cm-1": 249}, "ground_state": {"method": "r²SCAN+rVV10", "program": "dft", "energy_above_hull_meV_per_atom": 37, "magnetic_order": "none"}, "notes_on_the_results": {"notes": ["Of the 6.39 that the ions add to the mean permittivity, 3.30 comes from the vibration at 168 cm⁻¹ (kinetic energy 68% Ca and 31% Se), 1.27 from that at 152 cm⁻¹ (69% Se, 17% Ca and 14% Ba) and 0.60 from that at 122 cm⁻¹ (81% Se and 19% Ba). The lowest vibration that adds 0.1 or more is at 77 cm⁻¹ (50% Ba, 36% Se and 14% Ca), and adds 0.34. The polar vibrations' mean frequency, weighted by what each adds and taken over inverse squares, is 141 cm⁻¹.", "The lowest optical vibration's kinetic energy is 50% Ba, 36% Se and 14% Ca, and the highest one's 86% Ca and 14% Se.", "The structure's symmetry forbids piezoelectricity."]}, "run_times": {"this_property": ["r²SCAN+rVV10 finite-difference Γ-point phonons with their ground state (6 atoms, 72 k-points): 25 s on 16 vCPUs (Intel Xeon).", "r²SCAN DFPT permittivity and Born charges with their ground state (6 atoms, 72 k-points, further k-points of its own for the field's response): 44 s on 4 vCPUs (AMD EPYC).", "Together these used 9.6 vCPU-minutes."]}}